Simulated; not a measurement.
{"formula": "Na3SbF6", "space_group": "P2_1/c", "property": "electric field gradients and quadrupole couplings", "method": {"name": "r²SCAN", "program": "dft", "known_error": "In our tests on 74 crystals, 83 quadrupole couplings of various elements lay typically 10% from the measured ones, and within 25% four times in five, though small ones can be far off."}, "notes": ["The gradients are for atoms at rest. Vzz is the tensor's principal value of largest size. A coupling is the size of eQVzz/h, for the isotope's tabulated quadrupole moment Q (Stone, IAEA, INDC(NDS)-0833, 2021). A site's number counts its element's sites in the structure's order.", "Spin–orbit coupling is left out, which can move the gradients at and beside Sb. In our tests it moved some heavy elements' by next to nothing, and Bi's in Bi₂Se₃ by over half.", "The remaining notes are on the crystal's structure and ground state.", "The gap of a halide in r²SCAN is typically 25 to 35% too narrow, by our tests."], "caution": "Some of these results are doubtful; see the notes after them.", "values": {"sites": {"Na1": {"Vzz_1e21_V_per_m2": -0.98, "asymmetry": 0.97, "isotope": "23Na", "quadrupole_coupling_size_MHz": 2.47, "highest_NQR_line_MHz": 1.41}, "Na2": {"Vzz_1e21_V_per_m2": -1.01, "asymmetry": 0.69, "isotope": "23Na", "quadrupole_coupling_size_MHz": 2.53, "highest_NQR_line_MHz": 1.36}, "Sb": {"Vzz_1e21_V_per_m2": 2.4, "asymmetry": 0.95, "Vzz_axis": "at 63° to its shortest bond (to F)", "isotope": "121Sb", "quadrupole_coupling_size_MHz": 31.4, "highest_NQR_line_MHz": 8.38}, "F1": {"Vzz_1e21_V_per_m2": 5.02, "asymmetry": 0.13}, "F2": {"Vzz_1e21_V_per_m2": 5.19, "asymmetry": 0.17}, "F3": {"Vzz_1e21_V_per_m2": 4.7, "asymmetry": 0.25}}}, "structure": {"cell": {"a": 5.765, "b": 5.908, "c": 9.992, "beta": 123.22}, "sites": [["Na", "2a", 0, 0, 0], ["Na", "4e", 0.2141, 0.0557, 0.7276], ["Sb", "2d", 0.5, 0, 0.5], ["F", "4e", 0.1279, 0.1762, 0.4502], ["F", "4e", 0.2221, 0.7019, 0.4046], ["F", "4e", 0.4006, 0.0877, 0.2592]], "relaxed_in": "r²SCAN", "starting_structure": "a calculated one from the Alexandria database"}, "ground_state": {"method": "r²SCAN", "program": "dft", "energy_above_hull_meV_per_atom": 91, "magnetic_order": "none"}, "notes_on_the_results": {"notes": ["By Löwdin's projections, Sb's p orbital along the axis of Vzz holds 0.44 electrons, and the two across it 0.46 each on average. These counts move charge from anions to cations, so they compare only between sites with like neighbours, and to about 0.03 electron. In our tests an imbalance of under 0.2 electron followed the gradient poorly.", "Where the asymmetry is near 1, Vzz's sign and axis say little."]}, "run_times": {"this_property": ["r²SCAN single point with electric field gradients (20 atoms, 140 k-points): 4 s on 16 vCPUs (AMD EPYC).", "r²SCAN single point (20 atoms, 140 k-points): 13 s on 16 vCPUs (Intel Xeon).", "Together these used 4.5 vCPU-minutes."]}}